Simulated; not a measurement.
{"formula": "Ba2Mg4Zn3In", "space_group": "P-4m2", "property": "electric field gradients and quadrupole couplings", "method": {"name": "r²SCAN", "program": "dft", "known_error": "In our tests on 74 crystals, none a known magnet or with a U, 83 quadrupole couplings lay typically 10% from the measured ones, but small ones can be far off, and in four salts with nearly degenerate d orbitals Fe's Mössbauer splittings were mostly 1.6 to 3 times too large."}, "notes": ["The gradients are for atoms at rest. Vzz is the tensor's principal value of largest size. A coupling is the size of eQVzz/h, for the isotope's tabulated quadrupole moment Q (Stone, IAEA, INDC(NDS)-0833, 2021). A site's number counts its element's sites in the structure's order.", "Spin–orbit coupling is left out, which can move the gradients at and beside In. In our tests it moved some heavy elements' by next to nothing, and Bi's in Bi₂Se₃ by over half.", "The gradients are those of the magnetic state, whose order, uneven filling of the orbitals or slight distortion can give a site a gradient or an asymmetry that the structure's symmetry forbids. Where it makes a site's atoms differ, the largest is given. An NQR line leaves out the hyperfine field of that order, which would split it.", "The remaining notes are on the crystal's structure and ground state.", "r²SCAN can give a metal moments that are too large, or that the real one lacks, and can choose the wrong order."], "caution": "Some of these results are doubtful; see the notes after them.", "structure": {"cell": {"a": 4.968, "c": 11.033}, "sites": [["Ba", "2g", 0, 0.5, 0.2555], ["Mg", "1a", 0, 0, 0], ["Mg", "1b", 0.5, 0.5, 0], ["Mg", "2g", 0, 0.5, 0.6359], ["Zn", "1c", 0.5, 0.5, 0.5], ["Zn", "2g", 0, 0.5, 0.8855], ["In", "1d", 0, 0, 0.5]], "relaxed_in": "r²SCAN", "starting_structure": "a calculated one from the Alexandria database"}, "values": {"sites": {"Ba": {"Vzz_1e21_V_per_m2": -1.05, "asymmetry": 0.28, "isotope": "137Ba", "quadrupole_coupling_size_MHz": 5.99, "highest_NQR_line_MHz": 3.03}, "Mg1": {"Vzz_1e21_V_per_m2": 1.61, "asymmetry": 0.0, "isotope": "25Mg", "quadrupole_coupling_size_MHz": 7.74, "highest_NQR_line_MHz": 2.32}, "Mg2": {"Vzz_1e21_V_per_m2": 1.51, "asymmetry": 0.0, "isotope": "25Mg", "quadrupole_coupling_size_MHz": 7.25, "highest_NQR_line_MHz": 2.18}, "Mg3": {"Vzz_1e21_V_per_m2": 0.69, "asymmetry": 0.67, "isotope": "25Mg", "quadrupole_coupling_size_MHz": 3.3, "highest_NQR_line_MHz": 0.923}, "Zn1": {"Vzz_1e21_V_per_m2": null}, "Zn2": {"Vzz_1e21_V_per_m2": -0.9, "asymmetry": 0.65, "isotope": "67Zn", "quadrupole_coupling_size_MHz": 2.64, "highest_NQR_line_MHz": 0.74}, "In": {"Vzz_1e21_V_per_m2": -11.7, "asymmetry": 0.0, "Vzz_axis": "along c", "isotope": "115In", "quadrupole_coupling_size_MHz": 219, "highest_NQR_line_MHz": 36.5}}}, "ground_state": {"method": "r²SCAN", "program": "dft", "energy_above_hull_meV_per_atom": 92, "magnetic_order": "ferromagnetic", "kind_of_order_is_decided_in_this_method": false}, "notes_on_the_results": {"notes": ["In 10²¹ V/m², Vzz comes out as −0.09 (asymmetry 0.00) at Zn1. That isn't given as a value, since it changes much with the k-points.", "By Löwdin's projections, In's p orbital along the axis of Vzz holds 1.12 electrons, and the two across it 1.04 each on average. These counts move charge from anions to cations, so they compare only between sites with like neighbours, and to about 0.03 electron. In our tests an imbalance of under 0.2 electron followed the gradient poorly.", "At Ba, Mg1, Mg2, Mg3 and Zn2, a coarser mesh of k-points may change the gradient by up to a quarter, or by 0.04 × 10²¹ V/m² where it is small.", "The remaining notes are on the crystal's structure and ground state.", "The crystal's relaxation moved far from the starting structure.", "The magnetic order is undecided, since no order with opposed spins was tried."]}, "run_times": {"this_property": ["r²SCAN single point with electric field gradients, 2 runs (10 atoms, spin-polarised): 96 s (648 k-points) and 2.0 min (1,440 k-points) on 16 vCPUs (AMD EPYC).", "r²SCAN single point (10 atoms, 294 k-points, spin-polarised): 96 s on 4 vCPUs (AMD EPYC).", "Together these used 65 vCPU-minutes."]}}